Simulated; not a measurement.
{"formula": "Ag2TeSe", "space_group": "P1", "property": "Bader charges", "method": {"name": "r²SCAN+rVV10, with Bader's analysis of the density", "program": "our DFT code", "known_error": "In our tests on over 100 crystals, our DFT code's and VASP's mean charges of an element differed by 0.01 e in the median, and by about 0.3 e at most, in perchlorates, where our DFT code's match a calculation with all the electrons."}, "notes": ["A Bader charge is not an oxidation state: in a salt it's usually smaller, and in an alloy it also counts how the atoms share the space.", "Our own script averages the atoms' charges, and gives any maximum of the density on a bond between two like atoms of a non-metal or metalloid to those atoms.", "Electrons between the atoms, as in an electride, count as an atom's unless the density has a maximum there.", "The values leave out spin–orbit coupling."], "caution": "The crystal's structure or ground state is in some doubt; see the notes after the results.", "structure": {"cell": {"a": 4.401, "b": 6.535, "c": 7.267, "alpha": 87.1, "beta": 86.06, "gamma": 86.86}, "sites": [["Ag", "1a", 0, 0, 0], ["Ag", "1a", 0.0726, 0.526, 0.5127], ["Ag", "1a", 0.285, 0.9259, 0.6045], ["Ag", "1a", 0.7543, 0.4078, 0.9189], ["Te", "1a", 0.4829, 0.9357, 0.2294], ["Te", "1a", 0.5969, 0.5152, 0.2773], ["Se", "1a", 0.2787, 0.2716, 0.7747], ["Se", "1a", 0.7836, 0.7714, 0.7485]], "relaxed_in": "r²SCAN+rVV10", "starting_structure": "a calculated one from the Alexandria database"}, "values": {"mean_charges_e": {"Ag": 0.26, "Te": -0.05, "Se": -0.47}, "mean_basin_volumes_Å3": {"Ag": 21.5, "Te": 34.7, "Se": 26.3}}, "ground_state": {"method": "r²SCAN+rVV10", "program": "our DFT code", "energy_above_hull_meV_per_atom": 96, "magnetic_order": "none"}, "notes_on_the_results": {"notes": ["The remaining notes are on the crystal's structure and ground state.", "Started from a learned potential's guess instead, DFT relaxes the crystal into another form, with space group P1 and 24.62 Å³ per atom, which is 8 meV per atom lower, and which the energy above the hull doesn't count."]}, "run_times": {"this_property": ["Our DFT code, r²SCAN+rVV10 single point with Bader charges (8 atoms, 440 k-points): 36 s on 16 vCPUs (AMD EPYC)."]}}